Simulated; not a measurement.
{"formula": "ScSb2", "space_group": "Pnma", "property": "plasma frequency and Fermi velocity", "method": {"name": "r²SCAN", "program": "The DFT code and BoltzTraP2 26.3.1", "known_error": "In our tests on 28 metals, its plasma frequencies missed the measured ones by 13% in the median and were mostly too high, most of all in the magnets Fe and FeSn, at 1.7 and 2.6 times the measured."}, "notes": ["BoltzTraP2 interpolated the bands from 840 irreducible k-points. The sums over the Fermi surface are at 300 K, without spin–orbit coupling. The plasma frequency is Drude's, unscreened. All electrons are taken to have one mean free path λ, which isn't calculated. Correlations that make electrons heavier are left out."], "structure": {"cell": {"a": 7.375, "b": 3.974, "c": 10.102}, "sites": [["Sc", "4c", 0.237, 0.25, 0.1587], ["Sb", "4c", 0.0805, 0.25, 0.8428], ["Sb", "4c", 0.1346, 0.25, 0.4493]], "relaxed_in": "r²SCAN", "starting_structure": "a calculated one from the Alexandria database"}, "values": {"plasma_frequency_eV": 3.44, "rms_fermi_velocity_1e5_m_per_s": 4.85, "resistivity_times_mean_free_path_1e-16_ohm_m2": 21.2, "lowest_plasma_frequency_eV": 2.31, "highest_plasma_frequency_eV": 4.07, "resistivity_times_mean_free_path_along_best_axis_1e-16_ohm_m2": 15.4, "resistivity_times_mean_free_path_along_worst_axis_1e-16_ohm_m2": 43.8}, "ground_state": {"method": "r²SCAN", "program": "dft", "energy_above_hull_meV_per_atom": 88, "magnetic_order": "none"}, "notes_on_the_results": {"notes": ["The plasma frequency is 4.07 eV along b, 3.69 along a and 2.31 along c, with a root mean square of 3.44. On their own k-mesh, these sums have 0.47 states per eV and atom at the Fermi level.", "The resistivity times λ is 15.4 × 10⁻¹⁶ Ω m² along b, 18.6 along a and 43.8 along c, with a harmonic mean of 21.2."]}, "run_times": {"this_property": ["r²SCAN single point with band energies, 7 runs (12 atoms, 168 k-points): from 12 s (bands at 60 k-points) to 31 s (bands at 840 k-points) on 16 vCPUs (AMD EPYC), summing to 2.5 min.", "BoltzTraP2, band interpolation and Boltzmann transport, 4 runs (12 atoms, 6 bands): from 3 s (60 irreducible k-points) to 6 s (840 irreducible k-points) on 4 vCPUs (AMD EPYC), summing to 16 s.", "Together these used 41 vCPU-minutes."]}}